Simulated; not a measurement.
{"formula": "Rb3Ag3MgCl8", "space_group": "R-3m", "property": "effective masses", "method": {"name": "r²SCAN+rVV10 without spin–orbit coupling or phonons, as the bare bands' conductivity masses, averaged over each edge's carriers at 300 K", "program": "The DFT code and BoltzTraP2 26.3.1", "known_error": "We have no test on bands as narrow as its holes', whose masses depend strongly on the functional, and whose real carriers often hop as small polarons, while in our tests the electrons' masses of 12 semiconductors were 8% off HSE06's."}, "notes": ["A carrier's mass is the harmonic mean over directions.", "The distance to the next band is the least at one k-point, among the states within 0.1 eV of the edge.", "Coordinates of k are in the reciprocal axes of the conventional cell.", "The remaining notes are on the crystal's structure and ground state.", "r²SCAN+rVV10 puts Cu's and Ag's filled d levels too high, so such a compound's gap is typically 1 to 2 eV too narrow, and can close."], "structure": {"cell": {"a": 8.043, "c": 22.073}, "sites": [["Rb", "9d", 0.5, 0, 0.5], ["Ag", "9e", 0.5, 0, 0], ["Mg", "3a", 0, 0, 0], ["Cl", "6c", 0, 0, 0.2671], ["Cl", "18h", 0.1524, 0.8476, 0.0635]], "relaxed_in": "r²SCAN+rVV10", "starting_structure": "a calculated one from the Alexandria database"}, "values": {"electron_mass_mₑ": 0.4, "electron_masses_by_direction_mₑ": {"in the ab plane": 0.39, "along c": 0.44}, "electron_density_of_states_mass_mₑ": 0.4, "effective_density_of_conduction_states_at_300_K_per_cm3": 6.3e+18, "conduction_bottom_at": "Γ", "distance_to_the_next_conduction_band_eV": 1.62, "hole_mass_mₑ": 5.1, "hole_masses_by_direction_mₑ": {"in the ab plane": 4.1, "along c": 9.0}, "hole_density_of_states_mass_mₑ": 13, "effective_density_of_valence_states_at_300_K_per_cm3": 1.1e+21, "valence_top_at": "zone-boundary point k = (0.5, 0, 0.5)", "distance_to_the_next_valence_band_eV": 0.0}, "ground_state": {"method": "r²SCAN+rVV10", "program": "dft", "energy_above_hull_meV_per_atom": 69, "magnetic_order": "none"}, "notes_on_the_results": {"notes": ["The remaining notes are on the crystal's structure and ground state.", "The crystal's relaxation began in space group C2/m with 15 atoms in the primitive cell, and ended within 0.03 Å of the higher symmetry of space group R-3m."]}, "run_times": {"this_property": ["r²SCAN+rVV10 single point with band energies, 6 runs (15 atoms, 3×3×3 k-mesh): from 5 s (bands at 14 k-points) to 34 s (bands at 320 k-points) on 16 vCPUs (Intel Xeon), summing to 2.1 min.", "BoltzTraP2, band interpolation and Boltzmann transport (15 atoms, 7 bands, 552 irreducible k-points): 22 s on 4 vCPUs (AMD EPYC).", "Together these used 35 vCPU-minutes."]}}